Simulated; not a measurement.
{"formula": "SrPuO4", "space_group": "C2/m", "property": "effective masses", "method": {"name": "r²SCAN without spin–orbit coupling or phonons, as the bare bands' conductivity masses, averaged over each edge's carriers at 300 K", "program": "The DFT code and BoltzTraP2 26.3.1", "known_error": "We have no test on magnets or on bands as narrow as its electrons', whose masses depend strongly on the functional, and whose real carriers often hop as small polarons."}, "notes": ["A carrier's mass is the harmonic mean over directions.", "The distance to the next band is the least at one k-point, among the states within 0.1 eV of the edge.", "A density-of-states mass is that of one band with both spins which would hold as many carriers.", "The moments are held in their order, which a real crystal may have lost at 300 K. Another order, even of nearly the same energy, can halve or double a heavy mass.", "In reality an actinide's 5f bands are much changed by spin–orbit coupling and by correlation, which are left out, so the figures for any edge that is made of them are only a rough guide.", "Coordinates of k are in the reciprocal axes of the conventional cell.", "The remaining notes are on the crystal's structure and ground state.", "A partly filled 5f shell has several states in r²SCAN, and a calculation can end in one that is up to 0.1 eV per atom above the lowest, with another gap and another ranking of the magnetic orders. An order of the 5f electrons can distort a crystal far more here than it really does: in our tests it strained a cubic one by 3.5%.", "r²SCAN puts the filled 5f levels of plutonium too high and the empty ones too low, so the real gap may be much wider than r²SCAN's, as it was by 1.5 to 2 eV in our tests of three dioxides.", "r²SCAN can choose the wrong magnetic order, or give one to a crystal that really has none."], "caution": "Some of these results are doubtful; see the notes after them.", "structure": {"cell": {"a": 7.053, "b": 3.824, "c": 6.489, "beta": 111.03}, "sites": [["Sr", "2a", 0, 0, 0], ["Pu", "2d", 0, 0.5, 0.5], ["O", "4i", 0.1384, 0, 0.4263], ["O", "4i", 0.3852, 0, 0.1794]], "relaxed_in": "r²SCAN", "starting_structure": "a calculated one from the Materials Project"}, "values": {"electron_mass_mₑ": 6.2, "electron_masses_by_direction_mₑ": {"at 6° from the normal to the ab plane": 3.8, "along b": 5.2, "at 6° from a": 32}, "electron_density_of_states_mass_mₑ": 3.8, "effective_density_of_conduction_states_at_300_K_per_cm3": 1.9e+20, "conduction_bottom_at": "zone-boundary point k = (0, 0, 0.5)", "distance_to_the_next_conduction_band_of_its_spin_eV": 0.18, "distance_to_the_conduction_bottom_of_the_other_spin_eV": 0.83, "hole_mass_mₑ": 1.8, "hole_masses_by_direction_mₑ": {"at 5° from the normal to the bc plane": 1.1, "along b": 2.5, "at 5° from c": 2.9}, "hole_density_of_states_mass_mₑ": 1.2, "effective_density_of_valence_states_at_300_K_per_cm3": 3.4e+19, "valence_top_at": "Γ", "distance_to_the_next_valence_band_of_its_spin_eV": 0.78, "distance_to_the_valence_top_of_the_other_spin_eV": 0.89}, "ground_state": {"method": "r²SCAN", "program": "dft", "energy_above_hull_meV_per_atom": 68, "magnetic_order": "ferromagnetic", "kind_of_order_is_decided_in_this_method": false}, "notes_on_the_results": {"notes": ["HSE06 puts the conduction bottom at zone-boundary point k = (0.5, 0.5, 0), so the electrons' masses may differ from these.", "The gap of these bands, 0.33 eV, is well under HSE06's, 1.38, so their edges may be other states than the real ones, or have other shapes.", "The remaining notes are on the crystal's structure and ground state.", "The crystal's relaxation began in space group R-3m with 6 atoms in the primitive cell, and didn't keep that symmetry.", "The crystal lies 68 meV per atom above another structure of this formula, one built by analogy with a form of BaNpO₄, in space group Pbcm.", "The ground state's moments on plutonium are the spins alone, without the orbital moments that spin–orbit coupling brings. The real moments on plutonium, and their order, may be quite different, or they may vanish.", "The magnetic order is undecided, since the lowest states are too close to rank with confidence."]}, "run_times": {"this_property": ["r²SCAN single point with band energies, 5 runs (6 atoms, 500 k-points, spin-polarised): from 14 s to 23 s (both of those: bands at 320 k-points) on 16 vCPUs (AMD EPYC), summing to 92 s.", "BoltzTraP2, band interpolation and Boltzmann transport (6 atoms, 3 bands, 640 irreducible k-points): 14 s on 4 vCPUs (Intel Xeon).", "Together these used 25 vCPU-minutes."]}}